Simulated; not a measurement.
{"formula": "La2CoRu", "space_group": "P2_1/m", "property": "orbital make-up of the electronic states", "method": {"name": "r²SCAN, with Löwdin's projections of the states", "program": "our DFT code", "known_error": "In our tests on 61 crystals, our DFT code and VASP agreed within 0.05 eV on a centre and 1 point on a share nine times in ten, but another choice of orbitals often changes a share by 10 to 60% of itself, and typically moves a centre by 0.1 eV, or by 0.3 for an early metal's d and 0.7 for a metal's p."}, "notes": ["Our DFT code projects the states on free atoms' orbitals, made orthogonal by Löwdin's method, and our own script averages over energy, so counts and shares are approximate.", "A shell's centre is the mean energy of the middle 80% of its filled states, over all its element's atoms, and its marks are the means around their 10% and 90% points. Its count includes its share of the bonds, so a formally empty shell has one too.", "Energies are from the Fermi level, and states are counted down to −12 eV, or −17 for La 5d. A shell may have gaps between its marks, so its centre is a mean and needn't be a level. Weight in a distant band can pull a mark far out, and the centre too.", "Densities of states are of both spins, and are converged to about 5%, except beside narrow peaks and in dips. Those at the Fermi level are averaged over about 0.1 eV, so beside a steep edge they take in its tail.", "The rest of the states lies in shells that aren't named, such as most elements' outer s, or in no orbital, as between the atoms. Most metals' empty p shells aren't projected on, so their neighbours' counts and shares take in part of that weight.", "The d shell of La is wide enough to take in part of the neighbours' states, so its weight in the filled states and at the Fermi level can be too high.", "The f shell of La is empty in the free atom, so its count is mixed in from other states, and its weight in the filled states and at the Fermi level depends much on the projection.", "The remaining notes are on the crystal's structure and ground state.", "r²SCAN puts the magnetic metals Cr, Fe and Co too low in energy beside many of their compounds, so one that has been made can seem unstable, most of all where that element is among its competing phases.", "r²SCAN can give a metal moments that are too large, or that the real one lacks, and can choose the wrong order."], "values": {"filled_shells": {"La 5d": {"electrons_per_atom": 2.2, "centre_eV": -1.81, "lower_mark_eV": -3.6, "upper_mark_eV": -0.4}, "La 4f": {"electrons_per_atom": 0.2, "centre_eV": -1.51, "lower_mark_eV": -3.1, "upper_mark_eV": -0.3}, "Co 3d": {"electrons_per_atom": 7.7, "centre_eV": -2.29, "lower_mark_eV": -3.8, "upper_mark_eV": -0.7}, "Ru 4d": {"electrons_per_atom": 7.4, "centre_eV": -2.08, "lower_mark_eV": -3.5, "upper_mark_eV": -0.8}}, "states_at_the_fermi_level_per_eV_per_atom": 0.67, "mean_states_per_eV_per_atom_in_ranges_from_the_fermi_level": {"−1.5 to 0 eV": 1.11, "−0.3 to 0 eV": 0.68, "0 to 0.3 eV": 0.64, "0 to 1.5 eV": 1.2}, "shares_at_the_fermi_level_percent": {"La 5d": 41, "Co 3d": 22, "Ru 4d": 16, "La 4f": 4, "the rest": 18}, "states_at_the_fermi_level_per_eV_per_atom_of_its_element": {"La 5d": 0.55, "La 4f": 0.05, "Co 3d": 0.59, "Ru 4d": 0.42}}, "structure": {"cell": {"a": 6.213, "b": 4.085, "c": 8.548, "beta": 113.83}, "sites": [["La", "2e", 0.2044, 0.25, 0.4264], ["La", "2e", 0.7113, 0.25, 0.9331], ["Co", "2e", 0.6743, 0.25, 0.2765], ["Ru", "2e", 0.1608, 0.25, 0.7773]], "relaxed_in": "r²SCAN", "starting_structure": "a calculated one from the Alexandria database"}, "ground_state": {"method": "r²SCAN", "program": "our DFT code", "energy_above_hull_meV_per_atom": 165, "magnetic_order": "antiferromagnetic"}, "notes_on_the_results": {"notes": ["Within 1.5 eV of the Fermi level the density of states, per eV and atom and averaged over about 0.1 eV, is highest (1.69) at the lower end of that range. Within 1.5 eV of the Fermi level it is lowest (0.58) at +0.15 eV."]}, "run_times": {"this_property": ["Our DFT code, r²SCAN single point with density of states (16 atoms, 135 k-points, 864-point k-mesh for the density of states, spin-polarised): 4.8 min on 16 vCPUs (AMD EPYC)."]}}